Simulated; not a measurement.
{"property": "charge levels of a point defect", "host": "SiGe, ordered as zinc blende (the real alloy is random)", "formula": "SiGe", "space_group": "F-43m", "defect": "a vacancy of Ge", "symbol": "v_Ge", "method": "The defects' values and the gaps are calculated by DFT, and not measured. The main ones are the hybrid HSE06's, with r²SCAN's beside them where those were obtained. The program is the DFT code (and for some runs version 0.2.0), a plane-wave PAW code, at 420 eV, with one mean-value k-point in each supercell. In every functional the cell is held at r²SCAN's lattice, and the host's sites and the distances between them are r²SCAN's. At each charge r²SCAN relaxed many starts in the small cell (sites, bonds made or broken, spins and random moves), and the best of those in the main cell. HSE06 then relaxed the best few at the charges that might be stable, with further starts where a carrier might settle on one atom. In the main cell the lowest states' energies add r²SCAN's change from that k-point to a 2×2×2 mesh. Charged cells have Kumagai and Oba's correction (Phys. Rev. B 89, 195205), by our own code, with the static permittivity. Band edges are the perfect crystal's in the same functional, a hybrid's from a coarse mesh plus r²SCAN's change to a fine one, and they aren't shifted to the measured gap. As a check of the size, r²SCAN's lowest structures were relaxed again in the large cell. There is no spin–orbit coupling, dispersion term or vibrational energy. Each run's spin is collinear and fixed. Open shells with no net spin were tried only on dangling bonds in a covalent crystal, or where some moments had turned over by themselves. Holes on separate anions were mostly tried only with parallel spins, so their net spin is undecided.", "known_error": "Against 60 measured levels of pairs, most of them in Si and none a deep one in an oxide, this method's HSE06 missed by 0.09 eV on average and by at most 0.42, so close levels or spins may be in the wrong order, and 14 of the 60 came out metastable or at or beyond a band's edge. Against 18 measured binding energies HSE06 missed by 0.21 eV on average and by at most 0.74, nearly always binding too strongly. Other functionals' values weren't checked against measurements. Levels in wide-gap oxides and nitrides are probably less sure, since they move with the share of exact exchange. The large cell moved about 95% of r²SCAN's levels and bindings by 0.09 eV or less, though it tends to move a layered host's further. Searching 61 defects again, with three times the random moves, found a lower state in HSE06 for 5 of them, by 0.2 to 0.5 eV, and at 7 of 183 stable charges.", "definitions": "Each charge has the lowest sites, shape and spin that were found for it, so a level may join states on unlike sites. Levels are thermodynamic. Stable charges, structures and unlabelled values are HSE06's. A level at or just beyond an edge is of a localised state, and may lie inside the real gap, above all where HSE06's is too narrow. Another functional's values are for the same charges, from its own valence band, and may lie outside its own gap. They're left out where no such state was obtained in it, or its lowest isn't counted. A state isn't counted if a carrier has over 30% of its weight spread on the far half of the atoms, so shallow, hydrogen-like levels are missing, and such a donor or acceptor shows as charged across the gap. Nor is one in which the host breaks down at an extreme charge, by joining its anions with more holes than the parts bring or by further atoms leaving their sites, though most that have a milder charge's shape do count, as do most pairs with v_O at +2. Such states weren't searched in full. A state's energy is its cell's less the perfect cell's, with its electrons exchanged at the valence band's top and no reservoir for its atoms. Its nearest atoms are in Å from its middle. An atom's moment is the spin in its share of the cell, which can be a neighbour's dangling bond's. A small v is a vacancy.", "notes_with_values_in_HSE06_unless_they_name_another_method": ["Some of these results are doubtful; see the notes after them."], "band_gap_eV": {"HSE06": 1.1, "r2SCAN": 0.77}, "stable_charges_in_HSE06": [0, -1, -2, -3], "charge_transition_levels": [{"transition": "(0/-1)", "above_valence_band_eV": {"HSE06": 0.52, "r2SCAN": 0.34, "r2SCAN_in_the_large_cell": 0.33}, "below_conduction_band_in_HSE06_eV": 0.57}, {"transition": "(-1/-2)", "above_valence_band_eV": {"HSE06": 0.81, "r2SCAN": 0.61, "r2SCAN_in_the_large_cell": 0.63}, "below_conduction_band_in_HSE06_eV": 0.28}, {"transition": "(-2/-3)", "above_valence_band_eV": {"HSE06": 1.03}, "below_conduction_band_in_HSE06_eV": 0.06}], "levels_at_or_just_beyond_an_edge_in_HSE06": [{"transition": "(+1/0)", "above_valence_band_eV": {"HSE06": -0.07, "r2SCAN": -0.11, "r2SCAN_in_the_large_cell": -0.06}, "below_conduction_band_in_HSE06_eV": 1.17}], "states": [{"method": "HSE06, with r²SCAN's change to the finer mesh in its energy", "charge": 2, "stable_for_fermi_levels_eV": null, "net_spin_μB": 0, "structure": "A 4-fold site of Ge is empty.", "energy_eV": {"HSE06": 4300.202}, "of_which_Kumagai_Oba_correction_eV": 0.164}, {"method": "HSE06, with r²SCAN's change to the finer mesh in its energy", "charge": 1, "stable_for_fermi_levels_eV": null, "net_spin_μB": 1, "structure": "A 4-fold site of Ge is empty. Its largest moments, in μB, are 0.53 on Si.", "energy_eV": {"HSE06": 4300.081}, "of_which_Kumagai_Oba_correction_eV": -0.003}, {"method": "HSE06, with r²SCAN's change to the finer mesh in its energy", "charge": 0, "stable_for_fermi_levels_eV": [0.0, 0.52], "net_spin_μB": 0, "structure": "A 4-fold site of Ge is empty.", "energy_eV": {"HSE06": 4300.011}, "of_which_Kumagai_Oba_correction_eV": 0, "nearest_atoms": ["Si -1.42 -1.01 1.01", "Si -1.44 1.02 -1.02", "Si 1.43 1.05 1.07", "Si 1.42 -1.08 -1.05"], "next_state_found": {"method": "HSE06, with r²SCAN's change to the finer mesh in its energy", "higher_by_eV": {"HSE06": 0.08}, "net_spin_μB": 0, "structure": "A 4-fold site of Ge is empty. Its largest moments, in μB, are 0.50 on Si and -0.46 on Si. With opposed moments it may be a broken-symmetry stand-in, in which case the true spin state and the gaps to other spins may differ."}}, {"method": "HSE06, with r²SCAN's change to the finer mesh in its energy", "charge": -1, "stable_for_fermi_levels_eV": [0.52, 0.81], "net_spin_μB": 1, "structure": "A 4-fold site of Ge is empty. Its largest moments, in μB, are 0.34 on Si and 0.13 on Si.", "energy_eV": {"HSE06": 4300.533}, "of_which_Kumagai_Oba_correction_eV": 0.162, "nearest_atoms": ["Si 1.36 0.97 0.98", "Si 1.36 -0.99 -0.97", "Si -1.27 1.14 -1.14", "Si -1.33 -1.21 1.21"], "next_state_found": {"method": "HSE06, with r²SCAN's change to the finer mesh in its energy", "higher_by_eV": {"HSE06": 0.04}, "net_spin_μB": 3, "structure": "A 4-fold site of Ge is empty. Its largest moments, in μB, are 0.41 on Si, 0.41 on Si, 0.41 on Si and 0.40 on Si."}}, {"method": "HSE06, with r²SCAN's change to the finer mesh in its energy", "charge": -2, "stable_for_fermi_levels_eV": [0.81, 1.03], "net_spin_μB": 2, "structure": "A 4-fold site of Ge is empty. Its largest moments, in μB, are 0.29 on Si, 0.24 on Si, 0.24 on Si and 0.16 on Si.", "energy_eV": {"HSE06": 4301.346}, "of_which_Kumagai_Oba_correction_eV": 0.489, "nearest_atoms": ["Si -1.25 1.05 -1.05", "Si -1.26 -1.08 1.08", "Si 1.25 -1.11 -1.09", "Si 1.25 1.09 1.11"]}, {"method": "HSE06, with r²SCAN's change to the finer mesh in its energy", "charge": -3, "stable_for_fermi_levels_eV": [1.03, 1.1], "net_spin_μB": 1, "structure": "A 4-fold site of Ge is empty. Its largest moments, in μB, are 0.18 on Si and 0.18 on Si.", "energy_eV": {"HSE06": 4302.377}, "of_which_Kumagai_Oba_correction_eV": 0.984, "nearest_atoms": ["Si 1.16 -0.96 -0.99", "Si 1.16 0.99 0.96", "Si -1.09 1.12 -1.13", "Si -1.14 -1.15 1.14"]}], "search": {"charges_tried": [-4, -3, -2, -1, 0, 1, 2, 3, 4], "r2SCAN_relaxations_in_the_small_cell": 480, "r2SCAN_relaxations_in_the_main_cell": 84, "HSE06_relaxations": 20}, "host_crystal": {"lattice": "relaxed in r²SCAN", "primitive_cell_Å": ["2.7725 -2.7725 0.0000", "-2.7725 0.0000 -2.7724", "2.7725 2.7725 0.0000"], "atoms_Å": ["Ge 2.7725 2.7725 0.0000", "Si 1.3863 -1.3863 -1.3862"], "static_permittivity_in_r2SCAN_xx_yy_zz": [13.0, 13.0, 13.0], "supercells": {"small": {"atoms": 64, "nearest_image_Å": 11.1}, "main": {"atoms": 216, "nearest_image_Å": 16.6, "matrix": [[3, 6, 3], [3, 0, 3], [3, 0, -3]], "k_point": [0.23, -0.23, -0.25]}, "large": {"atoms": 512, "nearest_image_Å": 22.2}}}, "notes_on_the_results": {"notes_with_values_in_HSE06_unless_they_name_another_method": ["v_Ge(+1) is metastable: in r²SCAN the same atoms are 0.64 eV lower as another defect, which isn't counted and wasn't itself searched. There: One Si lies on a 4-fold site of Ge, with 3 Si at 2.35 Å. A 4-fold site of Si is empty, 2.45 Å from the Si. Its largest moments, in μB, are 0.56 on Si.", "v_Ge(0) is metastable: in r²SCAN the same atoms are 0.52 eV lower as another defect, which isn't counted and wasn't itself searched. There: One Si lies on a 4-fold site of Ge, with 3 Si at 2.36 to 2.41 Å. A 4-fold site of Si is empty, 2.23 Å from the Si.", "v_Ge(-1) is metastable: in r²SCAN the same atoms are 0.57 eV lower as another defect, which isn't counted and wasn't itself searched. There: One Si lies on a 4-fold site of Ge, with 3 Si at 2.35 to 2.37 Å. A 4-fold site of Si is empty, 2.33 Å from the Si. Its largest moments, in μB, are 0.43 on Si, 0.31 on Ge and -0.29 on Ge.", "v_Ge(-1) has another spin within 0.1 eV, so its spin is undecided.", "v_Ge(-2) is metastable: in r²SCAN the same atoms are 0.67 eV lower as another defect, which isn't counted and wasn't itself searched. There: One Si lies on a 4-fold site of Ge, with 3 Si at 2.36 Å. A 4-fold site of Si is empty, 2.29 Å from the Si. Its largest moments, in μB, are 0.44 on Si, 0.25 on Ge and 0.25 on Ge.", "v_Ge(-2) is metastable: in HSE06 the same atoms are 0.58 eV lower as another defect, which isn't counted and wasn't itself searched. There: One Si lies 0.77 Å from a 4-fold site of Ge, with 3 Si at 2.47 to 2.51 Å and 3 Ge at 2.91 to 3.02 Å. A 4-fold site of Si is empty, 1.63 Å from the Si.", "v_Ge(-3) is metastable: in r²SCAN the same atoms are 1.57 eV lower as another defect, which isn't counted and wasn't itself searched. There: One Si lies on a 4-fold site of Ge, with 3 Si at 2.36 to 2.37 Å. A 4-fold site of Si is empty, 2.21 Å from the Si. Its largest moments, in μB, are 0.39 on Si."]}, "run_times": ["search of many r²SCAN relaxations, four at a time, in the small cell, 11 runs (63 atoms): 72 to 1,849 s each on 16 vCPUs (AMD EPYC).", "r²SCAN relaxation, in the main cell, 85 runs: 5 to 28 s each on one H100.", "HSE06 band edges, in the primitive cell (2 atoms): 12 s on 32 vCPUs (AMD EPYC).", "r²SCAN band edges, in the primitive cell, 2 runs (2 atoms): 7 to 19 s each on 32 vCPUs (AMD EPYC).", "HSE06 relaxation, in the main cell, 21 runs: 10 to 2,599 s each on one H100.", "r²SCAN single point, in the main cell on 2×2×2 k-points, 20 runs: 7 to 15 s each on one H100.", "r²SCAN single point, in the main cell, 9 runs: 4 to 6 s each on one H100.", "r²SCAN relaxation, in the large cell, 7 runs: 13 to 153 s each on one H100."]}